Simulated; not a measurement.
{"formula": "ScAuIn2", "space_group": "P4/mmm", "property": "optical response and colour of a metal", "method": {"name": "r²SCAN", "program": "dft", "known_error": "In our tests on 21 metals, its reflectance near 633 nm missed the measured one by 4 percentage points in the median, but by 19 to 28 in copper, TiN and AuAl₂, and in an earlier test by 38 in VN."}, "notes": ["The spectrum is that of independent particles, without local fields or spin–orbit coupling. The free electrons' damping isn't calculated, but taken as 0.1 eV. The transitions between bands are smeared by 0.1 eV, and their lifetimes, which would smooth peaks and dips, are left out.", "A reflectance is a flat surface's at normal incidence, and the colour is that of its mirror reflection in daylight. They and ε are means over polarisations. The film is free-standing and has that mean ε, and the sunlight is AM1.5G. The sphere is far smaller than the wavelength, and a value for a range is a mean over photon energy.", "r²SCAN puts the filled d bands of Au too high, so any transitions from them begin too low, in a true metal by some tenths of an eV.", "The lowest plasmon is taken as the first energy at which ε₁ rises through zero with an ε₂ under 2, or under 5 if that zero is sharp. The strongest peak of energy loss can lie far higher. Over 8 eV ε₁ often grazes zero, so the plasmon can be many eV wide, and another zero could have counted. Its energy hasn't been tested against measurement."], "structure": {"cell": {"a": 4.362, "c": 4.339}, "sites": [["Sc", "1a", 0, 0, 0], ["Au", "1c", 0.5, 0.5, 0], ["In", "2e", 0, 0.5, 0.5]], "relaxed_in": "r²SCAN", "starting_structure": "a calculated one from the Alexandria database"}, "values": {"unscreened_plasma_energy_of_free_electrons_eV": 5.89, "least_unscreened_plasma_energy_over_polarisations_eV": 5.6, "polarisation_of_plasmon_and_onset": "none, as they are those of the mean ε", "lowest_plasmon_eV": 12.23, "interband_onset_eV": null, "reflectance_percent": {"450 nm": 56, "550 nm": 63, "633 nm": 62, "650 nm": 62}, "permittivity_at_633_nm": {"ε1": -4.3, "ε2": 25}, "interband_ε2": {"0.5 eV": 29, "0.75 eV": 37, "1 eV": 32, "1.25 eV": 21, "1.5 eV": 23, "2 eV": 24, "3 eV": 13, "5 eV": 7.6}, "plasmonic_quality_−ε1/ε2_at_633_nm": 0.17, "colour_CIELAB": {"L*": 83, "a*": -3, "b*": 5, "C*": 6}, "sunlight_absorbed_by_an_opaque_piece_percent": 37, "daylight_through_a_10_nm_film_percent": 19, "width_of_hyperbolic_range_eV": 0.0, "absorption_of_a_small_sphere_in_water_um2_per_um3": {"400 to 700 nm": 15, "700 to 1350 nm": 5.3}, "mean_interband_ε2_from_800_to_2500_nm": 29}, "ground_state": {"method": "r²SCAN", "program": "dft", "energy_above_hull_meV_per_atom": 66, "magnetic_order": "none"}, "notes_on_the_results": {"notes": ["The free electrons' plasma energy is 5.89 eV (6.0 across c and 5.6 along c). The mean ε₁ first rises through zero at 1.47 eV, but with an ε₂ of 23 that is too damped to count as a plasmon. The lowest zero that is sharp, or has little loss, is the plasmon at 12.23 eV.", "Up to 8 eV, the mean ε₂ of the transitions between bands has local peaks of 40 at 0.8 eV and 26 at 1.8 eV. It is already over 1 at 0.3 eV, the lowest energy that is looked at, so no onset is given. A clear window, in which it stays under 1 just above the plasmon, is looked for only where the plasmon lies under 5 eV.", "At 633 nm, by axis, ε is −9.5 + 24i across c and 6.0 + 27i along c. Depending on the polarisation, it reflects 65% across c and 55% along c, a contrast of 10 points.", "The absorption of a small sphere of it in water has no strong, clear peak between 0.5 and 5 eV, but rises to 69 μm² per μm³ by 5 eV. The sphere's plasmon needs ε₁ near −3.5 and a small ε₂.", "From 1.44 eV to 2.19 eV, ε₁ is negative for one polarisation and positive for another. But to count as hyperbolic it has to be larger in size than ε₂ in both, and no such range is 0.05 eV wide. Within that stretch it comes nearest at 1.87 eV, where ε is −9.2 + 27i across c and 8.6 + 25i along c."]}, "run_times": {"this_property": ["r²SCAN single point with independent-particle optics (4 atoms, 686 k-points, 60 bands, k·p interpolation between the k-points): 35 s on 4 vCPUs (Intel Xeon)."]}}